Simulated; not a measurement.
{"formula": "EuI2", "space_group": "P2_1/c", "property": "dielectric response", "method": {"name": "r²SCAN+rVV10 finite displacements for the vibrations and the Born charges, by forces and Berry phases, and HSE06 perturbation theory for the electronic permittivity, at 0 K, in its magnetic order", "program": "dft", "known_error": "In our tests of this method on magnetic insulators in which HSE06 gave a value, most of them with a U, the electronic permittivity was typically 5% from the measured one (12 crystals, whose mean errors reached 10%), and the static one typically 7% (15, many measured at room temperature, whose mean errors reached 21%)."}, "notes": ["Perturbation theory here doesn't take r²SCAN with spin, so the electronic permittivity is HSE06's, on the same structure. In our tests HSE06's electronic permittivity was 5% below the measured one in MnO, but 20 and 51% above it in two compounds of Eu.", "The indices and the reflectance, at normal incidence, hold well below the gap and above the vibrations, and the polarisability is by Clausius and Mossotti's relation. A single permittivity is a mean over directions, and the single index and the reflectance follow from the mean electronic permittivity. The principal indices are listed lowest first, and the birefringence is their spread.", "Tensors have x along a and y in the plane of a and b, and a Born tensor is that of the atom at its site's listed position, with a row for each direction of the field. An element's sites are numbered in the structure's order.", "The listed frequencies are harmonic, at Γ and transverse, with each degenerate set given once. Stability away from Γ wasn't calculated.", "The values leave out spin–orbit coupling.", "The remaining notes are on the crystal's structure and ground state.", "r²SCAN can make the volume of a compound of divalent Eu 5% too small.", "r²SCAN puts europium's filled 4f states too high, so the real gap may be much wider than r²SCAN's.", "With spin–orbit coupling a gap in r²SCAN+rVV10 is usually too narrow, so it needn't be nearer the real one than the gap without.", "r²SCAN+rVV10 can choose the wrong magnetic order, or give one to a crystal that really has none."], "caution": "Some of these results are doubtful; see the notes after them.", "values": {"static_permittivity": 7.67, "electronic_permittivity": 4.1, "ionic_permittivity": 3.57, "refractive_index": 2.02, "principal_refractive_indices": [1.997, 2.034, 2.041], "birefringence": 0.044, "reflectance_below_the_gap": 0.115, "electronic_polarisability_Å3_per_formula_unit": 14.5, "static_permittivity_tensor": [[7.67, 0, 0.1], [0, 7.62, 0], [0.1, 0, 7.72]], "electronic_permittivity_tensor": [[4.06, 0, 0.07], [0, 4.17, 0], [0.07, 0, 4.07]], "born_charges_e": [{"site": "Eu", "mean": 2.53, "tensor": [[2.48, 0.12, 0.08], [-0.06, 2.66, -0.01], [0.07, -0.16, 2.45]]}, {"site": "I1", "mean": -1.25, "tensor": [[-1.01, 0.01, -0.02], [0, -1.44, 0.18], [-0.02, 0.23, -1.3]]}, {"site": "I2", "mean": -1.28, "tensor": [[-1.47, 0.45, -0.06], [0.49, -1.22, -0.28], [-0.05, -0.24, -1.15]]}], "infrared_active_frequencies_cm-1": [39, 47, 48, 59, 64, 69, 77, 84, 88, 90, 90, 102, 108, 112, 113], "permittivity_that_each_adds": [0.11, 0.31, 0.0, 0.0, 0.12, 0.32, 0.15, 0.09, 0.46, 0.71, 0.09, 0.05, 0.7, 0.45, 0.0], "other_optical_frequencies_cm-1": [35, 42, 45, 49, 49, 60, 64, 66, 71, 76, 77, 88, 94, 101, 104, 110, 112, 118], "highest_polar_longitudinal_frequency_cm-1": 136}, "structure": {"cell": {"a": 7.501, "b": 8.219, "c": 7.823, "beta": 97.83}, "sites": [["Eu", "4e", 0.2106, 0.055, 0.3079], ["I", "4e", 0.0816, 0.7266, 0.5033], ["I", "4e", 0.4008, 0.1072, 0.7172]], "relaxed_in": "r²SCAN+rVV10", "starting_structure": "a measured one from the Crystallography Open Database"}, "ground_state": {"method": "r²SCAN+rVV10", "program": "dft", "energy_above_hull_meV_per_atom": 0, "magnetic_order": "ferromagnetic"}, "notes_on_the_results": {"notes": ["Of the 3.57 that the ions add to the mean permittivity, 0.71 comes from the vibration at 90 cm⁻¹ (kinetic energy 55% I and 45% Eu), 0.70 from that at 108 cm⁻¹ (57% I and 43% Eu) and 0.46 from that at 88 cm⁻¹ (72% I and 28% Eu). The lowest vibration that adds 0.1 or more is at 39 cm⁻¹ (80% I and 20% Eu), and adds 0.11. The polar vibrations' mean frequency, weighted by what each adds and taken over inverse squares, is 76 cm⁻¹.", "The lowest optical vibration's kinetic energy is 93% I, and the highest one's 75% I and 25% Eu.", "Where the gap without exact exchange is narrow or closed, as it is here, HSE06's electronic permittivity can be far off.", "The structure's symmetry forbids piezoelectricity.", "For comparison, the crystal was relaxed again and calculated wholly in PBEsol, with a U of 8.8 eV on Eu, without dispersion forces. Its volume there is 0.5% smaller. Its gap on the k-mesh is then 3.27 eV. That gives a mean electronic permittivity of 4.49 and a static one of 8.35, with the lowest vibration at 29 cm⁻¹. That relaxation, and any run in PBEsol with phonons or Berry phases, count in this record's times, but not in its values."]}, "run_times": {"this_property": ["r²SCAN+rVV10 finite-difference Γ-point phonons with their ground state (12 atoms, 48 k-points, spin-polarised): 13 min on 16 vCPUs (Intel Xeon).", "r²SCAN+rVV10 single point with Berry-phase polarisation, 19 runs (12 atoms, 5×5×5 k-mesh, spin-polarised): 37 s to 3.0 min each on 16 vCPUs (Intel Xeon), summing to 35 min.", "HSE06 single point (12 atoms, 3×3×3 k-mesh, spin-polarised): 2.2 min on 16 vCPUs (Intel Xeon).", "HSE06 DFPT permittivity and Born charges with their ground state (12 atoms, 3×3×3 k-mesh, further k-points of its own for the field's response, spin-polarised): 48 min on 32 vCPUs (Intel Xeon).", "PBEsol+U single point (12 atoms, 3×3×3 k-mesh, spin-polarised): 28 s on 4 vCPUs (Intel Xeon).", "PBEsol+U relaxation, 2 runs (12 atoms, spin-polarised): 16 s (3×3×3 k-mesh, 6 steps) and 23 s (90 k-points, 2 steps) on 16 vCPUs (Intel Xeon).", "PBEsol+U single point with band energies, 3 runs (12 atoms, 90 k-points, spin-polarised): from 26 s (bands at 38 k-points) to 65 s (bands at 71 k-points) on 16 vCPUs (Intel Xeon), summing to 2.0 min.", "PBEsol+U DFPT Γ-point phonons, permittivity and Born charges with their ground state (12 atoms, 3×3×3 k-mesh, further k-points of its own for the field's response, spin-polarised): 3.0 min on 16 vCPUs (Intel Xeon).", "Together these used 40 vCPU-hours."]}}